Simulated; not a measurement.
{"formula": "Na2Ni3O6", "space_group": "P-1", "property": "magnetic ground state among collinear orders", "method": {"name": "r²SCAN+U (U = 2.4 eV on Ni)", "program": "dft", "known_error": "On oxides and halides with a U in our tests, it told rightly whether a magnet has a net moment or is an antiferromagnet in 158 of 184, missed measured ordered moments by 0.3 μB on average, and gave an order to 10 of 11 that really have none. Its competing phases and elements may have used any of our builds. Put on one zero, their energies agreed within 0.13 meV per atom in nine of ten, but about one magnetic run in fifty ended in another state."}, "notes": ["The moments are spins alone, and a site's is that within a sphere whose radius is about 0.4 of its atom's shortest bond.", "A label such as Ni1 counts that element's sites, in the structure's order.", "The polarisation is averaged over about 0.1 eV."], "caution": "Some of these results are doubtful; see the notes after them.", "values": {"magnetic_order": "ferromagnetic", "kind_of_order_is_decided_in_this_method": false, "net_moment_μB_per_formula_unit": 2.0, "magnetisation_T": 0.2, "site_moments_μB": {"Ni1": 0.93, "Ni2": 0.7, "O1": -0.07, "O2": -0.1, "O3": -0.04}, "spin_polarisation_at_fermi_level_percent": 100, "whole_band_gap_of_the_insulating_spin_eV": 2.73, "list_of_orders": [{"order": "parallel spins", "energy_meV_per_magnetic_atom": 0}, {"order": "spins opposed in none of the Ni2–Ni2 pairs at 2.79 Å, none of the Ni1–Ni2 pairs at 2.80 Å, none of the Ni2–Ni2 pairs at 2.89 Å and half of the Ni1–Ni2 pairs at 5.60 Å", "energy_meV_per_magnetic_atom": 1.6}, {"order": "spins opposed in all of the Ni2–Ni2 pairs at 2.79 Å, all of the Ni1–Ni2 pairs at 2.80 Å, all of the Ni2–Ni2 pairs at 2.89 Å and none of the Ni1–Ni2 pairs at 5.60 Å", "energy_meV_per_magnetic_atom": 7.3}]}, "structure": {"cell": {"a": 4.904, "b": 4.908, "c": 5.603, "alpha": 81.61, "beta": 73.6, "gamma": 62.41}, "sites": [["Na", "2i", 0.1683, 0.6719, 0.5015], ["Ni", "1a", 0, 0, 0], ["Ni", "2i", 0.3349, 0.3325, 0.9996], ["O", "2i", 0.0604, 0.3353, 0.8159], ["O", "2i", 0.2637, 0.0068, 0.1828], ["O", "2i", 0.4135, 0.6449, 0.8105]], "relaxed_in": "r²SCAN+U (U = 2.4 eV on Ni)", "starting_structure": "a calculated one from the Alexandria database"}, "ground_state": {"method": "r²SCAN+U", "program": "dft", "energy_above_hull_meV_per_atom": 21}, "notes_on_the_results": {"notes": ["By their coarse meshes of k-points, the list's energies can be several meV off.", "Another structure of this formula, one built by analogy with a form of Li₂Ni₃O₆, in space group C2/m, lies 21 meV per atom below the crystal.", "The magnetic order is undecided, since the lowest states are too close to rank with confidence. One of them has opposed spins and no net moment, and the values are for another.", "This is the lowest state found from 19 collinear starts. The list's distances and energies, per Ni, are from rougher runs with fewer k-points, on the structure relaxed from parallel spins. With the two compared states relaxed and with the full k-points, the best other state lies 1.5 meV per Ni higher. The list leaves out further states, from +8.7 up.", "The electrons with a U may settle in several states, and this is the lowest that a search found in this cell.", "It is a half-metal, with its gap in the minority spin.", "The crystal comes out as a metal with its U, which suits insulators: a U favours moments, and an order of charges or orbitals that would open a gap can be missed."]}}